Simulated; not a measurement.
{"formula": "Rb2ThBr4F2", "space_group": "C2/m", "property": "effective masses", "method": {"name": "r²SCAN+rVV10 without spin–orbit coupling or phonons, as the bare bands' conductivity masses, averaged over each edge's carriers at 300 K", "program": "The DFT code and BoltzTraP2 26.3.1", "known_error": "We have no test on the bands of thorium, whose masses depend strongly on the functional."}, "notes": ["A carrier's mass is the harmonic mean over directions.", "The distance to the next band is the least at one k-point, among the states within 0.1 eV of the edge.", "In reality an actinide's 5f bands are much changed by spin–orbit coupling and by correlation, which are left out, so the figures for any edge that is made of them are only a rough guide.", "Coordinates of k are in the reciprocal axes of the conventional cell.", "The remaining notes are on the crystal's structure and ground state.", "The gap of a halide in r²SCAN+rVV10 is typically 25 to 35% too narrow, by our tests."], "structure": {"cell": {"a": 11.968, "b": 8.041, "c": 5.852, "beta": 101.68}, "sites": [["Rb", "4i", 0.3316, 0, 0.6763], ["Th", "2a", 0, 0, 0], ["Br", "8j", 0.108, 0.2626, 0.7874], ["F", "4i", 0.1424, 0, 0.2888]], "relaxed_in": "r²SCAN+rVV10", "starting_structure": "a calculated one from the Alexandria database"}, "values": {"electron_mass_mₑ": 2.2, "electron_masses_by_direction_mₑ": {"along b": 1.4, "at 16° from [10−1]": 1.8, "at 22° from [101]": 13}, "electron_density_of_states_mass_mₑ": 2.8, "effective_density_of_conduction_states_at_300_K_per_cm3": 1.1e+20, "conduction_bottom_at": "Γ", "distance_to_the_next_conduction_band_eV": 0.09, "hole_mass_mₑ": 1.6, "hole_masses_by_direction_mₑ": {"at 21° from [101]": 0.67, "at 17° from [10−1]": 5.0, "along b": 6.5}, "hole_density_of_states_mass_mₑ": 2.6, "effective_density_of_valence_states_at_300_K_per_cm3": 1e+20, "valence_top_at": "zone-boundary point k = (0, 0, 0.5)", "distance_to_the_next_valence_band_eV": 0.26}, "ground_state": {"method": "r²SCAN+rVV10", "program": "dft", "energy_above_hull_meV_per_atom": 71, "magnetic_order": "none"}, "run_times": {"this_property": ["r²SCAN+rVV10 single point with band energies, 5 runs (9 atoms, 36 k-points): from 7 s (bands at 57 k-points) to 21 s (bands at 320 k-points) on 16 vCPUs (Intel Xeon), summing to 55 s.", "BoltzTraP2, band interpolation and Boltzmann transport (9 atoms, 8 bands, 575 irreducible k-points): 8 s on 4 vCPUs (Intel Xeon).", "Together these used 15 vCPU-minutes."]}}